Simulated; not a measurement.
{"formula": "KNaWO2F4", "space_group": "P4/nmm", "property": "elastic stiffness", "method": {"name": "r²SCAN, from the stresses under small strains with the atoms relaxed, at 0 K", "program": "dft", "known_error": "In our tests of r²SCAN on semiconductors and insulators without moments, the bulk modulus was typically 6% from the measured one (167 crystals), and the shear modulus 4%, mostly too high (57)."}, "notes": ["The values leave out spin–orbit coupling.", "The remaining notes are on the crystal's structure and ground state.", "The gap in r²SCAN is typically 20 to 30% too narrow, by our tests."], "caution": "Some of these results are doubtful; see the notes after them.", "values": {"bulk_modulus_GPa": null, "shear_modulus_GPa": null, "young_modulus_GPa": null, "poisson_ratio": null, "elastically_stable": null, "elastic_constants_GPa": null, "density_g_per_cm3": 3.98}, "structure": {"origin_choice": 2, "cell": {"a": 5.966, "c": 8.293}, "sites": [["K", "2a", 0.75, 0.25, 0], ["Na", "2c", 0.25, 0.25, 0.2729], ["W", "2c", 0.25, 0.25, 0.7564], ["O", "2c", 0.25, 0.25, 0.5437], ["O", "2c", 0.25, 0.25, 0.9791], ["F", "8j", 0.0216, 0.0216, 0.765]], "relaxed_in": "r²SCAN", "starting_structure": "a calculated one from the Materials Project"}, "ground_state": {"method": "r²SCAN", "program": "dft", "energy_above_hull_meV_per_atom": 148, "magnetic_order": "none"}, "notes_on_the_results": {"notes": ["A strain of about 1% moves atoms by up to 0.18 Å, too far for the stresses to be taken as linear in it, so there are no reliable elastic constants. The crystal is very soft along that motion, or unstable. Atoms of the site F move furthest, one of them roughly along a, under the strain ε₂ = +1%, ε₅ = −1.5% (x along a and y in the plane of a and b).", "A linear fit to the stresses all the same gives, in GPa, C₁₁ = 45.5, C₁₂ = 24.7, C₁₃ = 21.3, C₃₃ = 66.3, C₄₄ = −18.6, C₆₆ = 27.4 (atoms relaxed under strains of about 1%, x along a and y in the plane of a and b). By those the crystal would be mechanically unstable, but such a fit can't show that it is. These numbers may be far off, and don't count as results."]}, "run_times": {"this_property": ["r²SCAN relaxation in a fixed cell for the elastic constants, 4 runs (18 atoms, 64 k-points): from 17 s (6 steps) to 27 s (9 steps) on 16 vCPUs (AMD EPYC), summing to 88 s."]}}